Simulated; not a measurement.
{"formula": "BiIn2SnTe4", "space_group": "P2/m", "property": "plasma frequency and Fermi velocity", "method": {"name": "r²SCAN+rVV10", "program": "The DFT code and BoltzTraP2 26.3.1", "known_error": "In our tests on 28 metals, its plasma frequencies missed the measured ones by 13% in the median and were mostly too high, most of all in the magnets Fe and FeSn, at 1.7 and 2.6 times the measured."}, "notes": ["BoltzTraP2 interpolated the bands from 1743 irreducible k-points. The sums over the Fermi surface are at 300 K, without spin–orbit coupling. The plasma frequency is Drude's, unscreened. All electrons are taken to have one mean free path λ, which isn't calculated. Correlations that make electrons heavier are left out."], "structure": {"cell": {"a": 7.691, "b": 4.461, "c": 7.787, "beta": 109.26}, "sites": [["Bi", "1a", 0, 0, 0], ["In", "1f", 0, 0.5, 0.5], ["In", "1g", 0.5, 0, 0.5], ["Sn", "1e", 0.5, 0.5, 0], ["Te", "2m", 0.2507, 0, 0.7499], ["Te", "2n", 0.2509, 0.5, 0.2507]], "relaxed_in": "r²SCAN+rVV10", "starting_structure": "a calculated one from the Alexandria database"}, "values": {"plasma_frequency_eV": 3.76, "rms_fermi_velocity_1e5_m_per_s": 6.78, "resistivity_times_mean_free_path_1e-16_ohm_m2": 24.8, "lowest_plasma_frequency_eV": 3.7, "highest_plasma_frequency_eV": 3.84, "resistivity_times_mean_free_path_along_best_axis_1e-16_ohm_m2": 24.2, "resistivity_times_mean_free_path_along_worst_axis_1e-16_ohm_m2": 25.5}, "ground_state": {"method": "r²SCAN+rVV10", "program": "dft", "energy_above_hull_meV_per_atom": 44, "magnetic_order": "none"}, "notes_on_the_results": {"notes": ["The plasma frequency is 3.84 eV at 2° from the normal to the bc plane, 3.74 along b and 3.70 at 2° from c, with a root mean square of 3.76. On their own k-mesh, these sums have 0.37 states per eV and atom at the Fermi level.", "The resistivity times λ is 24.2 × 10⁻¹⁶ Ω m² at 4° from the normal to the bc plane, 24.8 along b and 25.5 at 4° from c, with a harmonic mean of 24.8."]}, "run_times": {"this_property": ["r²SCAN+rVV10 single point with band energies, 7 runs (8 atoms, 200 k-points): from 11 s (bands at 241 k-points) to 53 s (bands at 1,743 k-points) on 16 vCPUs (AMD EPYC), summing to 2.6 min.", "BoltzTraP2, band interpolation and Boltzmann transport, 4 runs (8 atoms, 2 bands): from 4 s (91 irreducible k-points) to 14 s (1,743 irreducible k-points) on 4 vCPUs (Intel Xeon), summing to 27 s.", "Together these used 43 vCPU-minutes."]}}